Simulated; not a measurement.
{"material": "amorphous Zr₀.₆Sn₀.₄O₂ on 3C-SiC", "family": "amorphous insulators on silicon, germanium and other cubic channels", "design": {"channel": "3C-SiC", "host": "Zr", "guest": "Sn", "share": 0.4, "nitrogen": 0}, "what": "one periodic stack of amorphous Zr₀.₆Sn₀.₄O₂ and 3C-SiC(001), with two interfaces", "formula": "Sn11Zr16C60O74Si70", "method": "A stack is periodic, with two abrupt interfaces on 3C-SiC(001), and has no native oxide, interlayer, hydrogen or fixed charge. Both of the channel's faces end in Si. The insulator has just enough extra anions to take the electrons of the faces' cut bonds. The insulator was melted and quenched between the faces by the learned potential PET-MAD, with every mass set to 25 u, under restraints that keep the channel whole, its back bonds free of anions, the anions apart and the film unpolarised. Then r²SCAN relaxed it for up to about eight steps at one k-point, with the channel's inner planes held, and lined up the two sides by the potentials at their atoms. The insulator's edges are medians over 6 cells of the glass alone, which PET-MAD quenched and r²SCAN relaxed. They are from PBE0 with 1/ε∞ of exact exchange, in one snapshot of PET-MAD's zero-point and 300 K vibrations. The channel's edges are HSE06's at r²SCAN's lattice, with the valence edge raised as spin–orbit coupling raises r²SCAN's. The code is our DFT code, but for the channel's lattice and spin–orbit shift and the glass's ε∞, which are VASP's.", "check_against_measurements": {"summary": "This method failed its check, against internal photoemission from one group on 12 channels and photoemission from seven groups on silicon. Between channels, a change in the insulator's conduction edge over the channel's valence edge was 0.68 eV off (root mean square), where 0.5 was allowed and predicting no change gives 0.70. A change of insulator was 0.69 eV off for electrons, against 0.64, and 0.87 for holes, against 0.92. Without silica, both were about twice as far off as predicting no change. Against internal photoemission, the conduction edges of insulators other than silica lay 0.5 eV too low on silicon, on average, and 0.5 eV too high on germanium. Barriers for holes were 0.7 eV too high on average, and Al₂O₃'s and HfO₂'s on silicon 0.9 to 2.3 eV too high. Nine of the alloy channels weren't compared, SiGe among them. The channel's gap, which the barrier for electrons subtracts, is unchecked, as are the density, the permittivity and the bonds.", "properties": {}}, "caveats": ["The potential feels no long-range field, and it sets where the ions near the interface end up, and so the interface's dipole. Melting eight pairs again in r²SCAN moved their mean barriers by up to 0.7 eV, and the standard errors leave that out.", "A stack has a gap if r²SCAN gives it over 0.3 eV at its one k-point. The others are averaged in, and the mean is unsound if they are the majority.", "By our own rule, a cell is partly crystallised if its cations' strongest Bragg peak is over half a perfect crystal's. Glassy ones have 0.15 to 0.4 of it, and some lie between.", "The hybrid's gaps of these glasses can miss those of real films by about 2 eV either way. Silica's is 9.9 eV against a measured 8.9 (Afanas'ev and Stesmans, 2000)."], "this_stack": {"electron_barrier_ev": -0.066, "hole_barrier_ev": 2.477, "r2scan_gap_at_one_k_point_ev": 1.572}, "mean_of_all_stacks": {"electron_barrier_ev": 0.637, "hole_barrier_ev": 1.774, "percent_with_a_gap": 80.0}, "partly_crystallised": false, "strongest_bragg_peak_of_the_cations": 0.362, "mean_atom_of_the_channel_faces": {"bonds_to_insulator_anions": 2.0, "bonds_to_insulator_cations": 0.0, "bonds_along_the_face": 0.0, "share_with_under_four_bonds": 0.0}, "largest_force_left_ev_angstrom": 0.356, "quench_ps": 13.8, "structure_from_learned_potential": {"lattice_angstrom": [[8.708, 4.354, 0.0], [-4.354, 8.708, 0.0], [0.0, 0.0, 30.022]], "sites_fractional": [["Si", 0.0223, 0.0255, 0.4408], ["Si", 0.3119, 0.1057, 0.4318], ["Si", 0.172, 0.3892, 0.4329], ["Si", 0.5221, 0.5255, 0.445], ["Si", 0.386, 0.7979, 0.4332], ["Si", 0.6749, 0.8829, 0.4359], ["Si", 0.5988, 0.2009, 0.4346], ["Si", 0.8882, 0.2985, 0.4311], ["Si", 0.8142, 0.6047, 0.4316], ["Si", 0.0989, 0.7016, 0.4334], ["C", 0.2474, 0.251, 0.3971], ["C", 0.35, 0.9506, 0.3973], ["C", 0.4495, 0.6483, 0.4006], ["C", 0.5475, 0.3583, 0.4031], ["C", 0.6502, 0.0457, 0.4009], ["C", 0.7476, 0.7504, 0.3972], ["C", 0.8493, 0.4509, 0.3964], ["C", 0.9502, 0.1498, 0.398], ["C", 0.0463, 0.8592, 0.4023], ["C", 0.1471, 0.5488, 0.3983], ["Si", 0.0989, 0.199, 0.3614], ["Si", 0.1974, 0.9019, 0.3629], ["Si", 0.3007, 0.5967, 0.3634], ["Si", 0.4001, 0.3052, 0.3639], ["Si", 0.5006, 0.999, 0.3622], ["Si", 0.598, 0.6981, 0.3622], ["Si", 0.6961, 0.4021, 0.363], ["Si", 0.8003, 0.0962, 0.3633], ["Si", 0.8993, 0.8051, 0.3635], ["Si", 0.9994, 0.4998, 0.3612], ["C", 0.15, 0.05, 0.3263], ["C", 0.45, 0.15, 0.3263], ["C", 0.35, 0.45, 0.3263], ["C", 0.65, 0.55, 0.3263], ["C", 0.55, 0.85, 0.3263], ["C", 0.85, 0.95, 0.3263], ["C", 0.75, 0.25, 0.3263], ["C", 0.05, 0.35, 0.3263], ["C", 0.95, 0.65, 0.3263], ["C", 0.25, 0.75, 0.3263], ["Si", 0.0, 0.0, 0.2901], ["Si", 0.3, 0.1, 0.2901], ["Si", 0.2, 0.4, 0.2901], ["Si", 0.5, 0.5, 0.2901], ["Si", 0.4, 0.8, 0.2901], ["Si", 0.7, 0.9, 0.2901], ["Si", 0.6, 0.2, 0.2901], ["Si", 0.9, 0.3, 0.2901], ["Si", 0.8, 0.6, 0.2901], ["Si", 0.1, 0.7, 0.2901], ["C", 0.25, 0.25, 0.2538], ["C", 0.35, 0.95, 0.2538], ["C", 0.45, 0.65, 0.2538], ["C", 0.55, 0.35, 0.2538], ["C", 0.65, 0.05, 0.2538], ["C", 0.75, 0.75, 0.2538], ["C", 0.85, 0.45, 0.2538], ["C", 0.95, 0.15, 0.2538], ["C", 0.05, 0.85, 0.2538], ["C", 0.15, 0.55, 0.2538], ["Si", 0.1, 0.2, 0.2175], ["Si", 0.2, 0.9, 0.2175], ["Si", 0.3, 0.6, 0.2175], ["Si", 0.4, 0.3, 0.2175], ["Si", 0.5, 1.0, 0.2175], ["Si", 0.6, 0.7, 0.2175], ["Si", 0.7, 0.4, 0.2175], ["Si", 0.8, 0.1, 0.2175], ["Si", 0.9, 0.8, 0.2175], ["Si", 1.0, 0.5, 0.2175], ["C", 0.15, 0.05, 0.1813], ["C", 0.45, 0.15, 0.1813], ["C", 0.35, 0.45, 0.1813], ["C", 0.65, 0.55, 0.1813], ["C", 0.55, 0.85, 0.1813], ["C", 0.85, 0.95, 0.1813], ["C", 0.75, 0.25, 0.1813], ["C", 0.05, 0.35, 0.1813], ["C", 0.95, 0.65, 0.1813], ["C", 0.25, 0.75, 0.1813], ["Si", 0.0, 0.0, 0.145], ["Si", 0.3, 0.1, 0.145], ["Si", 0.2, 0.4, 0.145], ["Si", 0.5, 0.5, 0.145], ["Si", 0.4, 0.8, 0.145], ["Si", 0.7, 0.9, 0.145], ["Si", 0.6, 0.2, 0.145], ["Si", 0.9, 0.3, 0.145], ["Si", 0.8, 0.6, 0.145], ["Si", 0.1, 0.7, 0.145], ["C", 0.25, 0.25, 0.1088], ["C", 0.35, 0.95, 0.1088], ["C", 0.45, 0.65, 0.1088], ["C", 0.55, 0.35, 0.1088], ["C", 0.65, 0.05, 0.1088], ["C", 0.75, 0.75, 0.1088], ["C", 0.85, 0.45, 0.1088], ["C", 0.95, 0.15, 0.1088], ["C", 0.05, 0.85, 0.1088], ["C", 0.15, 0.55, 0.1088], ["Si", 0.1019, 0.1989, 0.0736], ["Si", 0.2005, 0.8995, 0.0738], ["Si", 0.2968, 0.5987, 0.0708], ["Si", 0.3976, 0.3015, 0.0719], ["Si", 0.5004, 0.0005, 0.0733], ["Si", 0.6041, 0.7021, 0.0704], ["Si", 0.7016, 0.4042, 0.0718], ["Si", 0.7975, 0.1011, 0.0736], ["Si", 0.8974, 0.7992, 0.0709], ["Si", 0.0041, 0.4997, 0.0709], ["C", 0.1506, 0.0485, 0.0385], ["C", 0.4508, 0.1499, 0.0378], ["C", 0.3443, 0.4483, 0.0323], ["C", 0.659, 0.5549, 0.0317], ["C", 0.5501, 0.8547, 0.036], ["C", 0.843, 0.954, 0.0364], ["C", 0.7482, 0.2505, 0.0381], ["C", 0.0539, 0.3438, 0.0363], ["C", 0.9567, 0.6505, 0.0325], ["C", 0.2504, 0.7543, 0.0369], ["Si", 0.9954, 0.0106, 0.0038], ["Si", 0.3057, 0.0837, 0.0031], ["Si", 0.1987, 0.3646, 0.9936], ["Si", 0.5006, 0.5041, 0.9997], ["Si", 0.4014, 0.7968, 0.0009], ["Si", 0.6875, 0.9273, 0.9985], ["Si", 0.5956, 0.213, 0.002], ["Si", 0.9021, 0.2878, 0.0034], ["Si", 0.8277, 0.5787, 0.9912], ["Si", 0.1008, 0.7339, 0.998], ["Sn", 0.0689, 0.563, 0.9097], ["O", 0.3943, 0.5431, 0.5953], ["O", 0.5526, 0.7707, 0.5836], ["O", 0.1788, 0.0577, 0.4601], ["O", 0.639, 0.5971, 0.8792], ["O", 0.7716, 0.865, 0.4787], ["O", 0.5889, 0.8951, 0.7761], ["Zr", 0.705, 0.8604, 0.5412], ["O", 0.5919, 0.2523, 0.8608], ["Sn", 0.5913, 0.5572, 0.5719], ["O", 0.5017, 0.9757, 0.6842], ["O", 0.3463, 0.36, 0.8232], ["O", 0.6093, 0.531, 0.7184], ["O", 0.6323, 0.5127, 0.6368], ["O", 0.7637, 0.6355, 0.5476], ["O", 0.0782, 0.6665, 0.7905], ["O", 0.9442, 0.9894, 0.6559], ["O", 0.3976, 0.6882, 0.6776], ["O", 0.2607, 0.5365, 0.7355], ["O", 0.048, 0.7006, 0.5646], ["Zr", 0.5434, 0.4425, 0.8484], ["O", 0.0208, 0.6111, 0.6942], ["O", 0.5479, 0.3557, 0.9743], ["O", 0.9022, 0.9744, 0.748], ["O", 0.7226, 0.1763, 0.6934], ["Sn", 0.5194, 0.1836, 0.5746], ["Zr", 0.3251, 0.4422, 0.536], ["Zr", 0.1978, 0.7136, 0.7021], ["O", 0.1702, 0.6659, 0.9556], ["Zr", 0.8488, 0.1641, 0.5372], ["O", 0.5407, 0.3689, 0.545], ["Zr", 0.7511, 0.7638, 0.8956], ["O", 0.4746, 0.3156, 0.7185], ["O", 0.4528, 0.1528, 0.4595], ["Sn", 0.7004, 0.9825, 0.7257], ["O", 0.1383, 0.4312, 0.5698], ["Sn", 0.5808, 0.0669, 0.8306], ["O", 0.0029, 0.1825, 0.5916], ["Sn", 0.072, 0.0413, 0.707], ["O", 0.747, 0.2495, 0.4602], ["O", 0.4533, 0.6521, 0.9751], ["Sn", 0.2511, 0.5402, 0.8053], ["O", 0.0867, 0.3893, 0.7843], ["Sn", 0.9956, 0.8419, 0.6101], ["O", 0.6591, 0.9234, 0.8672], ["Zr", 0.2309, 0.1812, 0.8058], ["Zr", 0.9922, 0.8604, 0.8034], ["O", 0.086, 0.0406, 0.817], ["O", 0.8666, 0.9466, 0.5678], ["O", 0.3529, 0.9426, 0.9755], ["O", 0.6926, 0.4484, 0.7992], ["Sn", 0.3926, 0.1496, 0.6897], ["Zr", 0.7938, 0.5975, 0.6775], ["O", 0.8113, 0.7025, 0.7902], ["Zr", 0.1909, 0.2619, 0.6099], ["O", 0.2728, 0.4078, 0.4734], ["O", 0.9569, 0.6469, 0.4588], ["Sn", 0.9437, 0.5252, 0.5705], ["Zr", 0.616, 0.6899, 0.7687], ["O", 0.9488, 0.1486, 0.9758], ["O", 0.1613, 0.8803, 0.7367], ["O", 0.931, 0.8068, 0.8631], ["O", 0.2428, 0.7494, 0.4594], ["O", 0.7078, 0.8225, 0.9585], ["O", 0.7165, 0.1957, 0.5975], ["O", 0.9413, 0.4889, 0.8636], ["O", 0.3816, 0.067, 0.8215], ["O", 0.3145, 0.2395, 0.5562], ["O", 0.2268, 0.5853, 0.8684], ["O", 0.4346, 0.2688, 0.6338], ["O", 0.4588, 0.5636, 0.4947], ["O", 0.8989, 0.43, 0.6334], ["O", 0.6423, 0.0753, 0.9745], ["O", 0.8599, 0.4368, 0.7307], ["O", 0.8676, 0.3648, 0.5372], ["O", 0.04, 0.8771, 0.9756], ["Zr", 0.0825, 0.4148, 0.7147], ["O", 0.226, 0.4015, 0.6626], ["O", 0.2639, 0.2181, 0.9746], ["Zr", 0.4404, 0.4801, 0.6685], ["O", 0.2349, 0.164, 0.7386], ["O", 0.7082, 0.7746, 0.7073], ["O", 0.6819, 0.5576, 0.4598], ["Sn", 0.6731, 0.3305, 0.7419], ["Zr", 0.9098, 0.52, 0.802], ["O", 0.0095, 0.233, 0.6924], ["O", 0.0265, 0.3451, 0.4575], ["O", 0.8491, 0.7134, 0.6286], ["Zr", 0.4123, 0.8494, 0.6286], ["O", 0.524, 0.8458, 0.461], ["O", 0.4546, 0.6069, 0.8032], ["O", 0.9403, 0.0644, 0.4859], ["O", 0.6453, 0.065, 0.5306], ["O", 0.4284, 0.0104, 0.5931], ["Zr", 0.86, 0.2225, 0.642], ["O", 0.8801, 0.6412, 0.942], ["O", 0.6656, 0.1469, 0.7743], ["O", 0.2221, 0.0902, 0.6562], ["O", 0.8509, 0.4184, 0.9748], ["O", 0.1268, 0.4075, 0.9477], ["O", 0.1934, 0.8149, 0.6391]]}, "structure_after_r2scan": {"lattice_angstrom": [[8.708, 4.354, 0.0], [-4.354, 8.708, 0.0], [0.0, 0.0, 30.022]], "sites_fractional": [["Si", 0.0256, 0.0223, 0.44], ["Si", 0.3135, 0.1051, 0.4319], ["Si", 0.1733, 0.3905, 0.4334], ["Si", 0.5276, 0.5197, 0.4452], ["Si", 0.3883, 0.7975, 0.4331], ["Si", 0.6768, 0.881, 0.4353], ["Si", 0.6012, 0.1996, 0.4345], ["Si", 0.8902, 0.298, 0.4315], ["Si", 0.8172, 0.605, 0.4309], ["Si", 0.1015, 0.7012, 0.4333], ["C", 0.2489, 0.2517, 0.3979], ["C", 0.3516, 0.9503, 0.3976], ["C", 0.4508, 0.6457, 0.4017], ["C", 0.5497, 0.3574, 0.4035], ["C", 0.6514, 0.0446, 0.4012], ["C", 0.7492, 0.7497, 0.3968], ["C", 0.851, 0.4501, 0.3967], ["C", 0.9515, 0.1489, 0.3986], ["C", 0.0484, 0.8585, 0.4022], ["C", 0.1482, 0.5484, 0.3986], ["Si", 0.1, 0.1995, 0.3616], ["Si", 0.1988, 0.9022, 0.3628], ["Si", 0.3014, 0.5963, 0.3636], ["Si", 0.4008, 0.3052, 0.3639], ["Si", 0.5014, 0.9988, 0.3622], ["Si", 0.5989, 0.6975, 0.3623], ["Si", 0.6978, 0.4022, 0.363], ["Si", 0.8014, 0.0962, 0.3633], ["Si", 0.9003, 0.8049, 0.3631], ["Si", 0.0004, 0.4996, 0.3613], ["C", 0.15, 0.05, 0.3263], ["C", 0.45, 0.15, 0.3263], ["C", 0.35, 0.45, 0.3263], ["C", 0.65, 0.55, 0.3263], ["C", 0.55, 0.85, 0.3263], ["C", 0.85, 0.95, 0.3263], ["C", 0.75, 0.25, 0.3263], ["C", 0.05, 0.35, 0.3263], ["C", 0.95, 0.65, 0.3263], ["C", 0.25, 0.75, 0.3263], ["Si", 0.0, 0.0, 0.2901], ["Si", 0.3, 0.1, 0.2901], ["Si", 0.2, 0.4, 0.2901], ["Si", 0.5, 0.5, 0.2901], ["Si", 0.4, 0.8, 0.2901], ["Si", 0.7, 0.9, 0.2901], ["Si", 0.6, 0.2, 0.2901], ["Si", 0.9, 0.3, 0.2901], ["Si", 0.8, 0.6, 0.2901], ["Si", 0.1, 0.7, 0.2901], ["C", 0.25, 0.25, 0.2538], ["C", 0.35, 0.95, 0.2538], ["C", 0.45, 0.65, 0.2538], ["C", 0.55, 0.35, 0.2538], ["C", 0.65, 0.05, 0.2538], ["C", 0.75, 0.75, 0.2538], ["C", 0.85, 0.45, 0.2538], ["C", 0.95, 0.15, 0.2538], ["C", 0.05, 0.85, 0.2538], ["C", 0.15, 0.55, 0.2538], ["Si", 0.1, 0.2, 0.2175], ["Si", 0.2, 0.9, 0.2175], ["Si", 0.3, 0.6, 0.2175], ["Si", 0.4, 0.3, 0.2175], ["Si", 0.5, 1.0, 0.2175], ["Si", 0.6, 0.7, 0.2175], ["Si", 0.7, 0.4, 0.2175], ["Si", 0.8, 0.1, 0.2175], ["Si", 0.9, 0.8, 0.2175], ["Si", 1.0, 0.5, 0.2175], ["C", 0.15, 0.05, 0.1813], ["C", 0.45, 0.15, 0.1813], ["C", 0.35, 0.45, 0.1813], ["C", 0.65, 0.55, 0.1813], ["C", 0.55, 0.85, 0.1813], ["C", 0.85, 0.95, 0.1813], ["C", 0.75, 0.25, 0.1813], ["C", 0.05, 0.35, 0.1813], ["C", 0.95, 0.65, 0.1813], ["C", 0.25, 0.75, 0.1813], ["Si", 0.0, 0.0, 0.145], ["Si", 0.3, 0.1, 0.145], ["Si", 0.2, 0.4, 0.145], ["Si", 0.5, 0.5, 0.145], ["Si", 0.4, 0.8, 0.145], ["Si", 0.7, 0.9, 0.145], ["Si", 0.6, 0.2, 0.145], ["Si", 0.9, 0.3, 0.145], ["Si", 0.8, 0.6, 0.145], ["Si", 0.1, 0.7, 0.145], ["C", 0.25, 0.25, 0.1088], ["C", 0.35, 0.95, 0.1088], ["C", 0.45, 0.65, 0.1088], ["C", 0.55, 0.35, 0.1088], ["C", 0.65, 0.05, 0.1088], ["C", 0.75, 0.75, 0.1088], ["C", 0.85, 0.45, 0.1088], ["C", 0.95, 0.15, 0.1088], ["C", 0.05, 0.85, 0.1088], ["C", 0.15, 0.55, 0.1088], ["Si", 0.1019, 0.1984, 0.0737], ["Si", 0.2, 0.8992, 0.0736], ["Si", 0.2964, 0.5988, 0.0709], ["Si", 0.3969, 0.3014, 0.072], ["Si", 0.501, 0.0003, 0.0728], ["Si", 0.6036, 0.7023, 0.0707], ["Si", 0.7014, 0.4024, 0.0725], ["Si", 0.7967, 0.0989, 0.0733], ["Si", 0.8974, 0.7984, 0.0707], ["Si", 0.0046, 0.4983, 0.0714], ["C", 0.1497, 0.0481, 0.0384], ["C", 0.4495, 0.1502, 0.0379], ["C", 0.3427, 0.4482, 0.0328], ["C", 0.6571, 0.5533, 0.0329], ["C", 0.5515, 0.854, 0.0347], ["C", 0.8406, 0.9513, 0.035], ["C", 0.7475, 0.2493, 0.0387], ["C", 0.0535, 0.3429, 0.0367], ["C", 0.957, 0.648, 0.0332], ["C", 0.2491, 0.7533, 0.0365], ["Si", 0.9948, 0.0091, 0.0041], ["Si", 0.3041, 0.0856, 0.0034], ["Si", 0.1969, 0.3665, 0.9943], ["Si", 0.4985, 0.5038, 0.0008], ["Si", 0.3999, 0.7975, 0.0011], ["Si", 0.6851, 0.9282, 0.9955], ["Si", 0.5947, 0.2143, 0.003], ["Si", 0.9018, 0.2853, 0.0043], ["Si", 0.823, 0.5707, 0.9959], ["Si", 0.0997, 0.7316, 0.9976], ["Sn", 0.0756, 0.5671, 0.9069], ["O", 0.4145, 0.5105, 0.5947], ["O", 0.569, 0.7404, 0.5805], ["O", 0.1805, 0.0579, 0.4605], ["O", 0.641, 0.5743, 0.8787], ["O", 0.7764, 0.8584, 0.4777], ["O", 0.6002, 0.8546, 0.7752], ["Zr", 0.7251, 0.8306, 0.5396], ["O", 0.6172, 0.2217, 0.8621], ["Sn", 0.6079, 0.5264, 0.5661], ["O", 0.5208, 0.9399, 0.6846], ["O", 0.3562, 0.3171, 0.8247], ["O", 0.6239, 0.4935, 0.7161], ["O", 0.6541, 0.4833, 0.6327], ["O", 0.7848, 0.6103, 0.5477], ["O", 0.0721, 0.6452, 0.7971], ["O", 0.9661, 0.9537, 0.6582], ["O", 0.4181, 0.6501, 0.6768], ["O", 0.2658, 0.5097, 0.738], ["O", 0.0714, 0.6699, 0.5649], ["Zr", 0.5533, 0.4103, 0.8497], ["O", 0.0346, 0.5827, 0.6952], ["O", 0.5471, 0.3569, 0.9752], ["O", 0.9159, 0.9371, 0.7511], ["O", 0.7413, 0.1352, 0.6949], ["Sn", 0.5374, 0.1512, 0.5762], ["Zr", 0.3384, 0.4091, 0.5361], ["Zr", 0.2166, 0.6786, 0.6994], ["O", 0.168, 0.673, 0.9532], ["Zr", 0.8646, 0.1404, 0.54], ["O", 0.5563, 0.334, 0.545], ["Zr", 0.7612, 0.7344, 0.8978], ["O", 0.493, 0.2788, 0.7175], ["O", 0.4548, 0.1528, 0.4599], ["Sn", 0.716, 0.9434, 0.7266], ["O", 0.1555, 0.4007, 0.5728], ["Sn", 0.6249, 0.0368, 0.8336], ["O", 0.0235, 0.1472, 0.5932], ["Sn", 0.0885, 0.0047, 0.7122], ["O", 0.7489, 0.2474, 0.4604], ["O", 0.4528, 0.6516, 0.9759], ["Sn", 0.2576, 0.5013, 0.8063], ["O", 0.0923, 0.3693, 0.7847], ["Sn", 0.0175, 0.8131, 0.6096], ["O", 0.7741, 0.9076, 0.8504], ["Zr", 0.2679, 0.1209, 0.8123], ["Zr", 0.9784, 0.8315, 0.8147], ["O", 0.1076, 0.9928, 0.8209], ["O", 0.886, 0.915, 0.5685], ["O", 0.3513, 0.9438, 0.976], ["O", 0.7006, 0.4127, 0.7991], ["Sn", 0.4078, 0.1111, 0.691], ["Zr", 0.8098, 0.5603, 0.6773], ["O", 0.8074, 0.6691, 0.7984], ["Zr", 0.2105, 0.2309, 0.611], ["O", 0.2725, 0.4139, 0.4746], ["O", 0.9592, 0.6477, 0.4586], ["Sn", 0.9623, 0.5001, 0.5753], ["Zr", 0.6244, 0.6512, 0.7685], ["O", 0.9487, 0.1475, 0.9764], ["O", 0.1894, 0.843, 0.7335], ["O", 0.9672, 0.7403, 0.8759], ["O", 0.2457, 0.7484, 0.4596], ["O", 0.6913, 0.8433, 0.9486], ["O", 0.7343, 0.1661, 0.6022], ["O", 0.9468, 0.4602, 0.8672], ["O", 0.4232, 0.0157, 0.8316], ["O", 0.3308, 0.2072, 0.557], ["O", 0.2428, 0.5528, 0.8685], ["O", 0.4491, 0.2336, 0.6346], ["O", 0.4776, 0.5392, 0.4993], ["O", 0.9288, 0.3881, 0.6389], ["O", 0.6405, 0.0801, 0.9743], ["O", 0.8692, 0.408, 0.7309], ["O", 0.8806, 0.3413, 0.543], ["O", 0.0373, 0.8753, 0.9759], ["Zr", 0.0914, 0.3864, 0.7148], ["O", 0.2428, 0.3709, 0.6646], ["O", 0.2615, 0.2197, 0.9746], ["Zr", 0.4647, 0.4445, 0.6653], ["O", 0.2674, 0.1115, 0.7453], ["O", 0.7299, 0.7362, 0.7076], ["O", 0.6858, 0.5605, 0.4602], ["Sn", 0.6883, 0.2946, 0.7416], ["Zr", 0.9177, 0.4889, 0.8057], ["O", 0.0206, 0.1945, 0.7015], ["O", 0.0283, 0.3442, 0.4584], ["O", 0.8808, 0.6712, 0.6277], ["Zr", 0.4336, 0.8104, 0.6269], ["O", 0.527, 0.843, 0.4612], ["O", 0.4647, 0.5638, 0.8026], ["O", 0.9453, 0.0533, 0.4866], ["O", 0.6624, 0.0389, 0.5342], ["O", 0.4419, 0.9808, 0.5964], ["Zr", 0.8847, 0.1789, 0.6449], ["O", 0.8612, 0.6388, 0.9471], ["O", 0.6792, 0.1123, 0.7742], ["O", 0.2311, 0.0671, 0.66], ["O", 0.8485, 0.4151, 0.9763], ["O", 0.1257, 0.4171, 0.9491], ["O", 0.2161, 0.7835, 0.6366]]}, "definitions": "The barrier for holes is the channel's valence edge less the insulator's, and that for electrons is the insulator's conduction edge less the channel's. By our own rule, the glass's valence edge passes over one filled level for every 20 anions, which in oxides usually puts it 0.2 to 0.7 eV under the highest, and with nitrogen can put it further. Its conduction edge passes over up to as many empty levels that are spread over fewer than ten atoms.", "run_times": ["r²SCAN and HSE06 on the channel's crystal in our DFT code (8 atoms): 9 s on 16 vCPUs (AMD EPYC).", "melt, quench and vibrations of the glass with PET-MAD, 6 runs (105 atoms): 2,635 to 2,782 s each on 4 vCPUs (AMD EPYC).", "r²SCAN relaxation of the glass in our DFT code, 6 runs (105 atoms): 156 to 496 s each on 16 vCPUs (AMD EPYC, Intel Xeon).", "levels of the glass in our DFT code, once with HSE06 and twice with dielectric-dependent PBE0, 6 runs (105 atoms): 268 to 823 s each on 16 vCPUs (AMD EPYC, Intel Xeon).", "melt and quench of the insulator on the channel with PET-MAD, 10 runs (231 atoms): 689 to 1,535 s each on 16 vCPUs (AMD EPYC, Intel Xeon).", "r²SCAN relaxation of the stack in our DFT code, 10 runs (231 atoms): 81 to 292 s each on 16 vCPUs (AMD EPYC, Intel Xeon)."]}